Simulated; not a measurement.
{"formula": "RbVP2S7", "space_group": "C2", "property": "surface energy and band edges", "of": {"face": "(1 1 1)", "terminations": ["half a plane of S, with S at 0.31 Å beneath it as cut", "S, with S at 1.24 Å beneath it as cut"]}, "method": {"name": "r²SCAN+rVV10 on a slab, with HSE06 for the band edges that are marked so", "program": "dft"}, "notes": ["The cut isn't flat, but goes round some atoms.", "The cut breaks 9.8 Rb–S (3.43 to 4.13 Å), 1.6 P–S (2.15 Å) and 1.6 V–S (2.47 Å) bonds per nm², for the two new faces together.", "The slab's two sides differ, so its energy and stress are their means, and any pair of numbers is in the order of the terminations.", "The slab is bare and stoichiometric. A learned potential (PET-OMat) chose its cut and starting positions, from which r²SCAN+rVV10 relaxed it, with its middle held.", "The remaining notes are on the crystal's structure and ground state.", "Without a U, the gap in r²SCAN+rVV10 of a compound with moments on an open d shell can be several times too narrow.", "r²SCAN+rVV10 can choose the wrong magnetic order, or give one to a crystal that really has none."], "caution": "Some of these results are doubtful; see the notes after them.", "structure": {"cell": {"a": 8.589, "b": 9.572, "c": 6.431, "beta": 97.83}, "sites": [["Rb", "2a", 0, 0, 0], ["V", "2b", 0, 0.3837, 0.5], ["P", "4c", 0.198, 0.7398, 0.5851], ["S", "2b", 0, 0.875, 0.5], ["S", "4c", 0.1322, 0.5672, 0.7286], ["S", "4c", 0.1602, 0.3589, 0.2116], ["S", "4c", 0.1915, 0.221, 0.6732]], "relaxed_in": "r²SCAN+rVV10", "starting_structure": "a calculated one from the Materials Project", "slab": {"atoms": 110, "thickness_A": 21.4, "surface_cell": {"a": 11.41, "b": 11.53, "gamma": 68.2}}}, "values": {"mean_surface_energy_J_per_m2": null, "ionisation_energy_eV": null, "electron_affinity_eV": null}, "ground_state": {"method": "r²SCAN+rVV10", "program": "dft", "energy_above_hull_meV_per_atom": 0, "magnetic_order": "antiferromagnetic"}, "notes_on_the_results": {"notes": ["The slab, or the cell that it's set against, may not have kept the crystal's state of spins and orbitals, since the slab has under a quarter of that cell's gap. So its figures are unreliable, and none is given as a value."], "on_the_method": {"known_error": "None applies, since it gives no value."}}, "run_times": {"this_property": ["The learned potential PET-OMat, first guess at the structure, which DFT may not use (22 atoms): 13 s on 4 vCPUs (Intel Xeon).", "The learned potential PET-OMat, screening and relaxations of candidate slabs, 4 runs (at most 96 atoms): from 1.7 min (1 face) to 7.9 min (14 faces) on 16 vCPUs (AMD EPYC), summing to 14 min.", "r²SCAN+rVV10 relaxation in a fixed cell, 10 runs (spin-polarised, cell with vacuum): from 2.3 min (44 atoms, 9 k-points, 7 steps) to 8.9 min (66 atoms, 9 k-points, 8 steps) on 16 vCPUs, summing to 48 min.", "r²SCAN+rVV10 relaxation in a fixed cell, 2 runs (110 atoms, 16 k-points, spin-polarised, cell with vacuum): 8.8 min (5 steps) and 15 min (9 steps) on 32 vCPUs (Intel Xeon).", "r²SCAN+rVV10 single point, 24 runs (spin-polarised): from 11 s (22 atoms, 63 k-points) to 26 min (110 atoms, 25 k-points, cell with vacuum) on 16 vCPUs, summing to 1.7 h.", "r²SCAN+rVV10 single point, 2 runs (110 atoms, 25 k-points, spin-polarised, cell with vacuum): 8.5 to 13 min each on 32 vCPUs (Intel Xeon).", "r²SCAN+rVV10 single point with band energies, 5 runs (spin-polarised): from 10 s (22 atoms, 16 k-points, bands at 1 k-point) to 7.0 min (66 atoms, 9 k-points, bands at 14 k-points, cell with vacuum) on 16 vCPUs (Intel Xeon), summing to 17 min.", "r²SCAN+rVV10 single point with band energies, 2 runs (110 atoms, 25 k-points, bands at 14 k-points, spin-polarised, cell with vacuum): 14 to 16 min each on 32 vCPUs (Intel Xeon).", "HSE06 single point with band energies (22 atoms, 16 k-points, bands at 1 k-point, spin-polarised): 51 s on 16 vCPUs (Intel Xeon).", "HSE06 single point, 5 runs (4 k-points, spin-polarised, cell with vacuum): from 3.9 min (44 atoms) to 20 min (66 atoms) on 16 vCPUs (Intel Xeon), summing to 52 min.", "Together these used 103 vCPU-hours.", "These runs were for 7 cuts of its faces together."]}}